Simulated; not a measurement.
{"formula": "NaTlNbCl6", "space_group": "P-31c", "property": "a calculation that gave no result", "of": {"calculation": "magnetocrystalline anisotropy", "settings": {"functional": "r2SCAN", "self-consistent": false}}, "method": {"name": "magnetocrystalline anisotropy, for the crystal as relaxed in r²SCAN+rVV10", "program": "dft"}, "notes": ["The remaining notes are on the crystal's structure and ground state.", "Without a U, the gap in r²SCAN+rVV10 of a compound with moments on an open d shell can be several times too narrow.", "r²SCAN+rVV10 can choose the wrong magnetic order, or give one to a crystal that really has none."], "caution": "The crystal's structure or ground state is in some doubt; see the notes after the results.", "structure": {"cell": {"a": 6.87, "c": 12.762}, "sites": [["Na", "2c", "1/3", "2/3", 0.25], ["Tl", "2b", 0, 0, 0], ["Nb", "2d", "2/3", "1/3", 0.25], ["Cl", "12i", 0.0366, 0.3921, 0.6386]], "relaxed_in": "r²SCAN+rVV10", "starting_structure": "a calculated one from the Alexandria database"}, "ground_state": {"method": "r²SCAN+rVV10", "program": "dft", "energy_above_hull_meV_per_atom": 54, "magnetic_order": "ferromagnetic", "kind_of_order_is_decided_in_this_method": false}, "notes_on_the_results": {"notes": ["The anisotropy is not settled, since second variation couldn't be solved, and self-consistent runs alone aren't made for an order of so low a symmetry. The finest k-mesh has 32 points, with a smearing of 0.05 eV.", "The remaining notes are on the crystal's structure and ground state.", "The magnetic order is undecided, since the lowest states are too close to rank with confidence.", "The gap depends on the order: in r²SCAN+rVV10 and on the same k-points, another state, with opposed spins and no net moment, has a gap that is 0.15 eV wider.", "A distortion to a lower symmetry strains the crystal by up to 0.8% and shifts atoms by up to 0.03 Å, which is averaged out in the structure that is given."]}, "run_times": {"this_calculation": ["r²SCAN single point with force-theorem magnetic anisotropy, stopped by an error (18 atoms, 32 k-points, spin-polarised): 27 s on 16 vCPUs (AMD EPYC).", "r²SCAN single point (18 atoms, 32 k-points, spin-polarised): 9 s on 16 vCPUs (AMD EPYC).", "pymatgen, Ewald sums of magnetic dipoles: 2 s on 4 vCPUs (Intel Xeon).", "Together these used 9.7 vCPU-minutes."]}}